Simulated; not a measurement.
{"formula": "Ca3Y2ScTe6", "space_group": "C2/m", "property": "electric field gradients and quadrupole couplings", "method": {"name": "r²SCAN+rVV10", "program": "dft", "known_error": "In our tests on 74 crystals, 83 quadrupole couplings of various elements lay typically 10% from the measured ones, and within 25% four times in five, though small ones can be far off."}, "notes": ["The gradients are for atoms at rest. Vzz is the tensor's principal value of largest size. A coupling is the size of eQVzz/h, for the isotope's tabulated quadrupole moment Q (Stone, IAEA, INDC(NDS)-0833, 2021). A site's number counts its element's sites in the structure's order.", "Spin–orbit coupling is left out, which can move the gradients at and beside Te. In our tests it moved some heavy elements' by next to nothing, and Bi's in Bi₂Se₃ by over half."], "caution": "Some of these results are doubtful; see the notes after them.", "structure": {"cell": {"a": 19.13, "b": 4.34, "c": 8.793, "beta": 104.37}, "sites": [["Ca", "2a", 0, 0, 0], ["Ca", "4i", 0.3317, 0, 0.6656], ["Y", "4i", 0.3346, 0, 0.1683], ["Sc", "2c", 0, 0, 0.5], ["Te", "4i", 0.1619, 0, 0.5826], ["Te", "4i", 0.1677, 0, 0.0815], ["Te", "4i", 0.4997, 0, 0.7376]], "relaxed_in": "r²SCAN+rVV10", "starting_structure": "a calculated one from the Alexandria database"}, "values": {"sites": {"Ca1": {"Vzz_1e21_V_per_m2": -0.42, "asymmetry": 0.26, "isotope": "43Ca", "quadrupole_coupling_size_MHz": 0.419, "highest_NQR_line_MHz": 0.089}, "Ca2": {"Vzz_1e21_V_per_m2": 0.23, "asymmetry": 0.03, "isotope": "43Ca", "quadrupole_coupling_size_MHz": 0.224, "highest_NQR_line_MHz": 0.048}, "Y": {"Vzz_1e21_V_per_m2": -0.5, "asymmetry": 0.01}, "Sc": {"Vzz_1e21_V_per_m2": -0.41, "asymmetry": 0.19, "Vzz_axis": "at 39° to its shortest bond (to Te)", "isotope": "45Sc", "quadrupole_coupling_size_MHz": 2.2, "highest_NQR_line_MHz": 0.47}, "Te1": {"Vzz_1e21_V_per_m2": 2.68, "asymmetry": 0.12}, "Te2": {"Vzz_1e21_V_per_m2": 0.46, "asymmetry": 0.72}, "Te3": {"Vzz_1e21_V_per_m2": -3.22, "asymmetry": 0.03}}}, "ground_state": {"method": "r²SCAN+rVV10", "program": "dft", "energy_above_hull_meV_per_atom": 44, "magnetic_order": "none"}, "notes_on_the_results": {"notes": ["At Sc, a coarser mesh of k-points changes the gradient by 6%.", "At Ca1, Ca2, Y, Te1, Te2 and Te3, a coarser mesh of k-points may change the gradient by up to a quarter, or by 0.04 × 10²¹ V/m² where it is small."]}, "run_times": {"this_property": ["r²SCAN+rVV10 single point with electric field gradients, 2 runs (12 atoms): 15 s (288 k-points) and 26 s (600 k-points) on 16 vCPUs."]}}